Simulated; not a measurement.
{"formula": "VO", "space_group": "Pmmn", "property": "relaxed structure and formation energy", "method": {"name": "r²SCAN+U (U = 1 eV on V)", "program": "dft", "known_error": "On oxides and halides with a U in our tests, it missed measured formation enthalpies by 0.03 eV per atom and volumes by 1% on average. Its competing phases and elements may have used any of our builds. Put on one zero, their energies agreed within 0.13 meV per atom in nine of ten, but about one magnetic run in fifty ended in another state."}, "notes": ["The hull is built from a list of measured and predicted phases of these elements, in the same method. Most of those were relaxed by a learned potential and then loosely by DFT, which in a few left the potential's cell as it was.", "The energies of the metals with a U, and of O₂, F₂ and Cl₂, each have a shift that is fitted to measured formation enthalpies.", "The formation energy is relative to V's fitted energy and O₂'s fitted energy.", "A non-collinear magnetic order, of which none was calculated, may be lower.", "Its gap is called direct or indirect in the zone of the magnetic cell, which is twice as large as the crystal's primitive cell and folds its bands.", "In our tests on oxides, the gap in r²SCAN with a U missed measured ones by 0.5 eV on average, and was about as often too wide as too narrow.", "r²SCAN+U can choose the wrong magnetic order, or give one to a crystal that really has none."], "caution": "Some of these results are doubtful; see the notes after them.", "structure": {"origin_choice": 2, "cell": {"a": 3.149, "b": 4.299, "c": 2.958}, "sites": [["V", "2a", 0.25, 0.25, 0.2146], ["O", "2b", 0.25, 0.75, 0.2818]], "relaxed_in": "r²SCAN+U (U = 1 eV on V)", "before_relaxation": {"source": "a calculated one from the Materials Project", "space_group": "C2/m", "cell": {"a": 5.031, "b": 3.128, "c": 5.406, "beta": 110.88}, "sites": [["V", "4i", 0.2407, 0, 0.748], ["O", "2a", 0, 0, 0], ["O", "2d", 0, 0.5, 0.5]]}}, "values": {"formation_energy_eV_per_atom": -2.125, "energy_above_hull_meV_per_atom": 0, "band_gap_eV": 2.28, "gap_is_direct": false, "least_direct_gap_eV": 2.69, "density_g_per_cm3": 5.55, "volume_Å3_per_atom": 10.01, "magnetic_order": "antiferromagnetic", "kind_of_order_is_decided_in_this_method": true, "net_moment_μB_per_formula_unit": 0.0, "dimensions_of_bonding": 3, "is_polar": false, "nearest_neighbours_Å": {"V–O": 2.15}, "neighbours": {"V": "6 O (2 at 2.15, 2 at 2.16 and 2 at 2.17 Å) [VO₆ octahedron, angles 86 to 94°]", "O": "6 V (2 at 2.15, 2 at 2.16 and 2 at 2.17 Å)"}, "shortest_distances_of_other_pairs_Å": {"V–V": 2.95}, "lowest_mixture_of_other_formulas": [{"formula": "V5O6", "space_group": "P-1", "share_of_atoms": 0.917, "formation_energy_eV_per_atom": -2.315, "structure_is_from": "our own calculations"}, {"formula": "V", "share_of_atoms": 0.083}], "energy_above_that_mixture_meV_per_atom": -2}, "measured": ["Measured on VO (Fm-3m): density 5.758 g/cm³.", "Measured on VO (rock salt, Fm-3m): density 5.55 g/cm³ (298.15 K, highly defective lattice, about 15% below X-ray density, pyknometry).", "Measured on VO (rock-salt, Fm-3m): density 5.758 g/cm³ (287 K).", "Measured on VO (Fm-3m): formation enthalpy -100 kcal/mol (298 K).", "Measured on VO (face-centred cubic, Fm-3m): formation enthalpy -431.8 kJ/mol (298 K).", "Measured on VO (Fm-3m): volume 8.74 Å³/atom (diffraction)."], "notes_on_the_results": {"notes": ["DFT reaches this structure both by itself and after a learned potential has taken the relaxation's first steps. No distortion of lower symmetry was looked for, except any that an order of spins or orbitals brings, so the crystal may be unstable against one.", "The crystal's relaxation began in space group C2/m with 4 atoms in the primitive cell, and ended within 0.03 Å of the higher symmetry of space group Pmmn.", "Through its 6 O, V shares edges with 12 V, and corners with 6 V (V–O–V 169 to 180°).", "Another structure of this formula, one built by analogy with a form of NbO, in space group Pm-3m, lies 290 meV per atom above the crystal.", "The lowest calculated mixture of competing phases rests on the fitted energy of V, with which that metal's compounds are usually off by 0.1 eV for each of its atoms, and seldom by over 0.3. Alloys and other metal-rich compounds of V are left out in r²SCAN+U, and one of them might lower the mixture.", "Occupations of the d shells' natural orbitals, out of 1 for each spin, with U = 1 eV on V: V, majority 0.97 × 2, 0.96, 0.15 × 2 and minority 0.12 × 2, 0.08, 0.07 × 2."]}, "run_times": {"relaxation_and_ground_state": ["The learned potential PET-OMat, first guess at the structure, which DFT may not use (4 atoms): 8 s on 4 vCPUs (AMD EPYC).", "r²SCAN+U single point, 28 runs: from 4 s (4 atoms, 256 k-points, spin-polarised) to 14 s (4 atoms, 864 k-points, spin-polarised) on 4 vCPUs, summing to 4.4 min.", "r²SCAN+U single point, 13 runs (spin-polarised): from 6 s (8 atoms, 240 k-points, light settings) to 10 s (16 atoms, 216 k-points) on 16 vCPUs (AMD EPYC), summing to 1.7 min.", "r²SCAN+U relaxation, 6 runs (4 atoms, spin-polarised): from 4 s (196 k-points, 2 steps) to 19 s (256 k-points, 9 steps) on 4 vCPUs, summing to 66 s.", "r²SCAN+U relaxation, 10 runs (spin-polarised): from 6 s (8 atoms, 120 k-points, 9 steps) to 18 s (16 atoms, 60 k-points, 9 steps) on 16 vCPUs (AMD EPYC), summing to 1.7 min.", "r²SCAN+U relaxation (16 atoms, 64 k-points, spin-polarised, 11 steps): 5 s on one H100 GPU.", "r²SCAN+U search for the lowest filling of the orbitals (4 atoms, 64 k-points, spin-polarised, light settings): 7 s on 4 vCPUs (Intel Xeon 6975P-C).", "r²SCAN+U single point with band energies (8 atoms, 480 k-points, bands at 150 k-points, spin-polarised): 7 s on 16 vCPUs (AMD EPYC).", "r²SCAN+U single point with band energies, 2 runs (8 atoms, 480 k-points, spin-polarised): 9 s (bands at 7 k-points) and 10 s (bands at 28 k-points) on 4 vCPUs (AMD EPYC).", "Together these used 80 vCPU-minutes and 5 s of an H100."]}}